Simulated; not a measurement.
{"formula": "Ti3FeNi2", "space_group": "P4/mmm", "property": "optical response and colour of a metal", "method": {"name": "r²SCAN", "program": "dft", "known_error": "In our tests on 21 metals, its reflectance near 633 nm missed the measured one by 4 percentage points in the median, but by 19 to 28 in copper, TiN and AuAl₂, and in an earlier test by 38 in VN."}, "notes": ["The spectrum is that of independent particles, without local fields or spin–orbit coupling. The free electrons' damping isn't calculated, but taken as 0.1 eV. The transitions between bands are smeared by 0.1 eV, and their lifetimes, which would smooth peaks and dips, are left out.", "A reflectance is a flat surface's at normal incidence, and the colour is that of its mirror reflection in daylight. They and ε are means over polarisations. The film is free-standing and has that mean ε, and the sunlight is AM1.5G. The sphere is far smaller than the wavelength, and a value for a range is a mean over photon energy. The dip is the lowest clear local minimum from 390 to 750 nm, and its place is only rough.", "These are the figures of the magnetic order that is given, and can change much with that order. The plasma energy and colour can be far off if the moments are false.", "The lowest plasmon is taken as the first energy at which ε₁ rises through zero with an ε₂ under 2, or under 5 if that zero is sharp. The strongest peak of energy loss can lie far higher. Over 8 eV ε₁ often grazes zero, so the plasmon can be many eV wide, and another zero could have counted. Its energy hasn't been tested against measurement.", "The remaining notes are on the crystal's structure and ground state.", "r²SCAN puts the magnetic metals Cr, Fe and Co too low in energy beside many of their compounds, so one that has been made can seem unstable, most of all where that element is among its competing phases.", "r²SCAN can give a metal moments that are too large, or that the real one lacks, and can choose the wrong order."], "values": {"unscreened_plasma_energy_of_free_electrons_eV": 4.73, "least_unscreened_plasma_energy_over_polarisations_eV": 3.8, "polarisation_of_plasmon_and_onset": "across c", "lowest_plasmon_eV": 15.46, "interband_onset_eV": null, "reflectance_percent": {"450 nm": 50, "550 nm": 48, "633 nm": 46, "650 nm": 46}, "permittivity_at_633_nm": {"ε1": 5.9, "ε2": 16}, "dip_in_reflectance": {"wavelength_nm": 700, "reflectance_percent": 46}, "interband_ε2": {"0.5 eV": 65, "0.75 eV": 42, "1 eV": 27, "1.25 eV": 20, "1.5 eV": 17, "2 eV": 16, "3 eV": 21, "5 eV": 12}, "colour_CIELAB": {"L*": 74, "a*": 0, "b*": -2, "C*": 2}, "sunlight_absorbed_by_an_opaque_piece_percent": 44, "daylight_through_a_10_nm_film_percent": 25, "width_of_hyperbolic_range_eV": 0.0, "absorption_of_a_small_sphere_in_water_um2_per_um3": {"400 to 700 nm": 11, "700 to 1350 nm": 7.0}, "mean_interband_ε2_from_800_to_2500_nm": 32}, "structure": {"cell": {"a": 2.944, "c": 9.217}, "sites": [["Ti", "1a", 0, 0, 0], ["Ti", "2g", 0, 0, 0.3396], ["Fe", "1d", 0.5, 0.5, 0.5], ["Ni", "2h", 0.5, 0.5, 0.1817]], "relaxed_in": "r²SCAN", "starting_structure": "a calculated one from the Alexandria database"}, "ground_state": {"method": "r²SCAN", "program": "dft", "energy_above_hull_meV_per_atom": 39, "magnetic_order": "ferrimagnetic"}, "notes_on_the_results": {"notes": ["The free electrons' plasma energy is 4.73 eV (5.1 across c and 3.8 along c). The plasmon is given for light polarised across c, where the crystal conducts best. That polarisation's ε₁ first rises through zero at 1.62 eV, but with an ε₂ of 17 that is too damped to count as a plasmon. The lowest zero that is sharp, or has little loss, is the plasmon at 15.46 eV.", "Up to 8 eV, the mean ε₂ of the transitions between bands has a local peak of 22 at 3.4 eV. For light polarised across c, the ε₂ of the transitions between bands is already over 1 at 0.3 eV, the lowest energy that is looked at, so no onset is given. A clear window, in which it stays under 1 just above the plasmon, is looked for only where the plasmon lies under 5 eV.", "At 633 nm, depending on the polarisation, it reflects 48% across c and 43% along c, a contrast of 5 points.", "The absorption of a small sphere of it in water has no strong, clear peak between 0.5 and 5 eV, but rises to 36 μm² per μm³ by 5 eV. The sphere's plasmon needs ε₁ near −3.5 and a small ε₂.", "From 1.56 eV to 1.62 eV, ε₁ is negative for one polarisation and positive for another. But to count as hyperbolic it has to be larger in size than ε₂ in both, and no such range is 0.05 eV wide. Within that stretch it comes nearest at 1.58 eV, where ε is −0.98 + 18i across c and 0.90 + 13i along c."]}, "run_times": {"this_property": ["r²SCAN single point with independent-particle optics (6 atoms, 1,152 k-points, 104 bands, k·p interpolation between the k-points, spin-polarised): 3.0 min on 4 vCPUs (AMD EPYC)."]}}